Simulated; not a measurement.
{"formula": "CaGa2S4", "space_group": "Cccm", "property": "refractive index and optical absorption", "method": {"name": "r²SCAN by independent particles, moved to HSE06's gap, without excitons, local fields, phonons or spin–orbit coupling", "program": "dft", "known_error": "In our tests on 54 crystals with direct gaps over 1.2 eV, it missed the refractive index measured below the gap by 3% on average, while Abbe numbers were about a quarter too high, and absorption near the edge was often only half the measured."}, "notes": ["The onsets share the error of HSE06's gap. In our tests on 150 semiconductors to which it gave 1 to 4 eV, HSE06 missed the measured gap by 0.3 eV on average, and was up to about 1 eV too narrow in ionic ones.", "Coordinates of k are in the reciprocal axes of the conventional cell.", "The remaining notes are on the crystal's structure and ground state.", "A real form can lie above another if it is made at high pressure or temperature. DFT can also misrank two forms, as r²SCAN puts rutile above anatase, and hcp Co above bcc.", "The gap in r²SCAN is typically 20 to 30% too narrow, by our tests."], "caution": "The crystal's structure or ground state is in some doubt; see the notes after the results.", "values": {"refractive_index_at_long_wavelengths": 2.27, "electronic_permittivity": 5.14, "refractive_index_at_589_nm": 2.35, "refractive_index_at_589_nm_by_polarisation": {"along a": 2.47, "along b": 2.29, "along c": 2.29}, "birefringence_at_long_wavelengths": 0.159, "birefringence_at_589_nm": 0.179, "abbe_number": 21, "onset_of_direct_absorption_at_1_per_μm_eV": 4.51, "onset_above_band_gap_eV": 0.72, "onset_of_direct_absorption_at_10_per_μm_eV": 4.71, "direct_absorption_at_589_nm_per_μm": 0, "efficiency_of_an_ideal_solar_cell_0.5_μm_thick_by_direct_absorption_percent": 0.0}, "structure": {"cell": {"a": 6.011, "b": 10.149, "c": 10.18}, "sites": [["Ca", "4a", 0, 0, 0.25], ["Ga", "8l", 0.0016, 0.2663, 0], ["S", "8k", 0.25, 0.25, 0.1697], ["S", "8l", 0.227, 0.9186, 0]], "relaxed_in": "r²SCAN", "starting_structure": "a calculated one from the Materials Project"}, "ground_state": {"method": "r²SCAN", "program": "dft", "energy_above_hull_meV_per_atom": 18, "magnetic_order": "none"}, "notes_on_the_results": {"notes": ["Every transition is moved up by 0.75 eV, which makes the least direct gap 3.92 eV, as in HSE06. The band gap in HSE06 is 3.78 eV, and without phonons nothing is absorbed between the two.", "The transition across r²SCAN's least direct gap, at the zone-boundary point k = (0, 1, 0), is forbidden or nearly so: its Kane energy 2|p|²/m is under 0.01 eV. The first transition at that point whose mean Kane energy is 1 eV or more lies 1.50 eV higher.", "Direct absorption that is under 1 per μm, but can still matter in a thick piece, begins at the least direct gap of 3.92 eV.", "Some polarisation reaches 1 per μm at 4.48 eV, and at 4.60 eV all of them do, a spread of 0.11 eV. By axis, it is first reached at 4.60 eV along a, 4.50 eV along b and 4.48 eV along c.", "Up to 11 eV, the mean ε₂, smoothed, has a peak of 11 at 7.1 eV.", "The remaining notes are on the crystal's structure and ground state.", "The crystal lies 18 meV per atom above another structure of this formula, one from the Materials Project in space group Fddd."]}, "run_times": {"this_property": ["HSE06 single point with band energies (14 atoms, 18 k-points, bands at 6 k-points): 50 s on 16 vCPUs (AMD EPYC).", "r²SCAN single point with independent-particle optics, 2 runs (14 atoms, 48 k-points): 16 s (1 k-point for the optics, 37 empty bands) and 4.2 min (69 empty bands) on 4 vCPUs (AMD EPYC).", "Together these used 31 vCPU-minutes."]}}